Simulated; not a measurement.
{"property": "cleavage", "host": "NiGa", "host_structure": "B2", "plane": "(1 0 0)", "series": ["The cleavage of B2 NiGa", "The cleavage of B2 crystals on (1 0 0)"], "definition": "The work of separation is the energy to part the crystal at a cut, per unit area, and so is the sum of the two new faces' energies. The rigid one moves the two sides apart with no atom relaxed, and the traction is its slope with the opening. The cut is the one with the lowest relaxed work that was found in the plane's own cell, and the lowest work also counts any wider cell that was searched. Griffith's toughness is the stress intensity at which a sharp mode-I crack on this plane releases the lowest work, by anisotropic elasticity in plane strain. It is given as a range over the directions of the crack's front. It leaves out lattice trapping and plastic flow, so a ductile metal's real toughness is far higher. The z axis is the plane's normal, so a slab's upper face is (1 0 0).", "method": "r²SCAN in VASP 6.6.1 (a patched build), on 12 atoms that are 17.3 Å thick, in a cell of 2.88 × 2.88 Å, with about 12.5 Å of vacuum once they're apart. The learned potential PET-MAD ranked 1 cut of the plane's own cell, and searched the lowest for other forms, in 58 relaxations from shakes and bursts of heat. It searched 2 doubled cells and the 2×2 one likewise, for reconstructions and stepped cuts, in 1338 more. r²SCAN then relaxed the starts that are listed, and every value and structure here is DFT's. No atom was added or removed, and a reconstruction of a longer period would be missed. Proposed forms in which a layer peels off were left out, since in a metastable crystal they begin another phase. So were clean faces on which the search's heat or hard shakes had put an atom on another element's site, or sunk one metal below another, which takes diffusion. The slab's middle, with 4 of its atoms, was held as in the crystal. The rest was relaxed on 98 k-points, and the energy is on 256 k-points, with Methfessel–Paxton smearing of 0.2 eV and, where its faces differ, a dipole correction. A relaxation had that only if the slab has a gap and its two vacuum levels differ by over 1 eV. The closed cell has the same points in the plane, and its cut was opened by lengthening its third vector, with fewer points along that as it opens, which can move the curve's tail by up to 3% of the work. All values are from plane waves to 600 eV and the PAW datasets Ni_sv_GW and Ga_h. Stresses were corrected for the basis's Pulay stress. Moments, parallel on each face, were tried on any d elements among the atoms that lose bonds. A magnetic state is given if it's over 4 meV lower, so where moments are just setting in, a traction can be too high by a few per cent of the peak. PBEsol, RPBE and r²SCAN+rVV10 repeated the key energies, and the traction at r²SCAN's peak, as single points on its structures, strained to their own lattices, but for r²SCAN+rVV10, which is on r²SCAN's. The other functionals had the starting moments of r²SCAN's magnetic states, and tried no others. Bader's charges are from critic2. Neighbours are listed out to 3.04 Å, or to 1.22 times the nearest one's distance if that is more, and gaps are those on the k-mesh. There is no spin–orbit coupling, zero-point motion or temperature.", "known_errors": "The main method missed its check against published measurements, most of them taken from abstracts or at second hand: Griffith's toughness was off by 64% (1.3 MPa√m) at the median of 12 measured planes of metallic crystals, and too low in 9, as plastic flow adds to the real one, and the order was right in 60% of the pairs whose measurements differ by over 30%. The plane of lowest toughness was one that is seen to cleave most readily in 36 of 47 crystals. In a sample of planes, a finer k-mesh or a thicker slab moved the work by under 1%, but by 3% where a face reconstructs deeply. Single points in a second code, our DFT code, on the same structures gave most works within 2%, and all within about 4%. With dispersion a slab still attracts its images: twice the vacuum raised such functionals' works by up to 0.013 J/m², which is 3% of a layered crystal's. A harder search of the wider cells was then added wherever a wider form competes, except in metallic elements, but such a plane may have a still lower one. The traction is that of the cut of the lowest rigid work, and on the learned potential another cut's peak is over 10% lower in 4% of planes.", "doubts": ["Some of these results are doubtful; see the notes after them."], "rigid_work_of_separation_J_per_m2": {"r2SCAN": 4.34, "PBEsol": 4.47, "RPBE": 3.3, "r2SCAN+rVV10": 4.93}, "relaxed_work_of_separation_J_per_m2": {"r2SCAN": 4.11, "PBEsol": 4.23, "RPBE": 3.09, "r2SCAN+rVV10": 4.7}, "relaxed_work_of_separation_in_a_wider_cell_J_per_m2": {"r2SCAN": 3.56, "PBEsol": 3.78, "RPBE": 2.65, "r2SCAN+rVV10": 4.19}, "agreement_on_the_lowest_work": "The methods span 1.54 J/m², or 43% of their mean size.", "peak_traction_GPa": {"r2SCAN": 24.1, "PBEsol": 24.3, "RPBE": 18.9, "r2SCAN+rVV10": 25.7}, "agreement_on_the_traction": "The methods span 6.8 GPa, or 29% of their mean size.", "opening_at_the_peak_r2SCAN_ang": 0.65, "Griffith_toughness_r2SCAN_MPa_sqrt_m": [0.68, 0.77], "stiffness_along_the_normal_r2SCAN_GPa": 202, "cut": {"bonds_broken_in_the_cell": "4 Ni–Ga of 2.49 Å, 1 Ni–Ni of 2.88 Å, 1 Ga–Ga of 2.88 Å", "outermost_atoms": "1 Ga on the upper face and 1 Ni on the lower", "gap_between_its_atomic_planes_ang": 1.44, "bonds_broken_per_nm2": 72.4, "rigid_work_per_broken_bond_r2SCAN_eV": 0.37}, "perfect_crystal_r2SCAN": {"space_group": "Pm-3m (221)", "conventional_cell_to_which_the_indices_refer": {"a_ang": 2.878}, "atoms": [{"element": "Ni", "neighbours_ang": "8 Ga at 2.492, 6 Ni at 2.878", "bader_charge_e": -0.35}, {"element": "Ga", "neighbours_ang": "8 Ni at 2.492, 6 Ga at 2.878", "bader_charge_e": 0.35}]}, "rigid_opening_r2SCAN": {"columns": ["opening_ang", "energy_J_per_m2", "traction_GPa", "largest_moment_muB"], "rows": ["0 | 0.0 | 0.08 | –", "0.15 | 0.087 | 11.7 | –", "0.3 | 0.321 | 18.3 | –", "0.45 | 0.632 | 22.3 | –", "0.6 | 0.977 | 24.0 | –", "0.65 | 1.097 | 24.1 | –", "0.8 | 1.462 | 23.6 | –", "1.05 | 2.036 | 21.9 | –", "1.4 | 2.721 | 17.7 | –", "1.9 | 3.45 | 11.4 | –", "2.6 | 3.98 | 4.89 | 0.38", "3.6 | 4.239 | 1.2 | 0.42", "apart | 4.336 | – | 0.42"]}, "starts_on_the_coarser_mesh_r2SCAN": [{"start": "the rigid cut", "work_J_per_m2": 4.11, "ended": "as the one given"}, {"start": "a shake of the best", "work_J_per_m2": 4.11}, {"start": "the potential's lowest", "cells": 2, "cut": "another, which is stepped", "work_J_per_m2": 3.56, "ended": "as the one given"}, {"start": "the potential's lowest", "cells": 2, "cut": "another, which is stepped", "work_J_per_m2": 3.64}], "relaxed_slab_r2SCAN": {"work_function_eV": {"upper_face": 4.4, "lower_face": 4.68}, "outermost_atoms_of_the_upper_face": [{"element": "Ga", "depth_ang": 0.0, "moved_outwards_ang": 0.02, "moved_sideways_ang": 0.0, "neighbours_ang": "4 Ni at 2.493, 5 Ga at 2.879", "bader_charge_e": 0.19}, {"element": "Ni", "depth_ang": 1.44, "moved_outwards_ang": 0.02, "moved_sideways_ang": 0.0, "neighbours_ang": "8 Ga at 2.494, 4 Ni at 2.878, 1 Ni at 2.917", "bader_charge_e": -0.37}], "outermost_atoms_of_the_lower_face": [{"element": "Ni", "depth_ang": 0.0, "moved_outwards_ang": -0.15, "moved_sideways_ang": 0.0, "neighbours_ang": "4 Ga at 2.379, 1 Ni at 2.776, 4 Ni at 2.878", "bader_charge_e": -0.2}, {"element": "Ga", "depth_ang": 1.23, "moved_outwards_ang": 0.05, "moved_sideways_ang": 0.0, "neighbours_ang": "4 Ni at 2.379, 4 Ni at 2.554, 4 Ga at 2.878, 1 Ga at 2.928", "bader_charge_e": 0.35}], "structure": {"cell_ang": [[2.878, 0.0, 0.0], [0.0, 2.878, 0.0], [0.0, 0.0, 28.3]], "atoms_ang": ["Ni 0.000 0.000 6.402", "Ga -1.439 -1.439 7.635", "Ni 0.000 0.000 9.179", "Ga -1.439 -1.439 10.563", "Ni 0.000 0.000 12.006", "Ga -1.439 -1.439 13.445", "Ni 0.000 0.000 14.883", "Ga -1.439 -1.439 16.322", "Ni 0.000 0.000 17.745", "Ga -1.439 -1.439 19.217", "Ni 0.000 0.000 20.663", "Ga -1.439 -1.439 22.102"]}}, "slab_in_the_wider_cell_r2SCAN": {"cell": "4.07 × 4.07 Å", "sort": "a stepped cut, which shares the atoms otherwise between the sides", "work_function_eV": 4.17, "outermost_atoms_of_either_face": [{"element": "Ga", "depth_ang": 0.0, "neighbours_ang": "4 Ni at 2.402, 1 Ga at 2.759", "bader_charge_e": 0.21}, {"element": "Ni", "depth_ang": 1.28, "neighbours_ang": "2 Ga at 2.402, 2 Ga at 2.434, 2 Ga at 2.517, 1 Ni at 2.855, 4 Ni at 2.878", "bader_charge_e": -0.27}], "structure": {"cell_ang": [[2.878, -2.878, 0.0], [2.878, 2.878, 0.0], [0.0, 0.0, 29.8]], "atoms_ang": ["Ni 0.000 0.000 7.696", "Ni 2.878 0.000 7.696", "Ga -1.439 -1.439 6.419", "Ga 1.439 -1.439 9.031", "Ni 0.000 0.000 10.551", "Ni 2.878 0.000 10.551", "Ga -1.439 -1.439 9.178", "Ga 1.439 -1.439 11.987", "Ni 0.000 0.000 13.445", "Ni 2.878 0.000 13.445", "Ga -1.439 -1.439 12.008", "Ga 1.439 -1.439 14.884", "Ni 0.000 0.000 16.322", "Ni 2.878 0.000 16.322", "Ga -1.439 -1.439 14.884", "Ga 1.439 -1.439 17.759", "Ni 0.000 0.000 19.216", "Ni 2.878 0.000 19.216", "Ga -1.439 -1.439 17.780", "Ga 1.439 -1.439 20.589", "Ni 0.000 0.000 22.071", "Ni 2.878 0.000 22.071", "Ga -1.439 -1.439 20.736", "Ga 1.439 -1.439 23.348"]}}, "notes_on_the_results": {"doubts": ["From either of two starts, a single point for PBEsol's value kept under half the moments of the state that it repeats, so it may be another magnetic state's.", "From either of two starts, a single point for RPBE's value kept under half the moments of the state that it repeats, so it may be another magnetic state's.", "r²SCAN gave the host's atoms at the faces moments of up to 0.42 μB, though the crystal isn't a magnet. It tends to overstate metals' magnetism."]}, "run_times": ["r²SCAN relaxation of the crystal, in VASP (2 atoms): 361 s on 16 vCPUs (AMD EPYC).", "a search of cuts and their faces on the learned potential PET-MAD (12 atoms): 118 s on 16 vCPUs (AMD EPYC).", "r²SCAN relaxation of a slab, in VASP (12 atoms): 1,211 s on 16 vCPUs (AMD EPYC).", "r²SCAN trial of moments, in VASP (12 atoms): 1,040 s on 16 vCPUs (Intel Xeon).", "r²SCAN relaxation of a slab, from a shake, in VASP (12 atoms): 2,740 s on 16 vCPUs (AMD EPYC).", "r²SCAN single point of the closed cell, in VASP (12 atoms): 610 s on 16 vCPUs (Intel Xeon).", "r²SCAN single point of a slab, in VASP, 2 runs (12 atoms): 2,220 to 2,576 s each on 16 vCPUs (AMD EPYC, Intel Xeon).", "r²SCAN single point of a partly opened cut, in VASP, 11 runs (12 atoms): 1,001 to 22,314 s each on 16 vCPUs (AMD EPYC, Intel Xeon).", "PBEsol relaxation of the crystal, in VASP (2 atoms): 31 s on 16 vCPUs (AMD EPYC).", "PBEsol single point of the closed cell, in VASP (12 atoms): 282 s on 16 vCPUs (AMD EPYC).", "PBEsol single point of a slab, in VASP, 3 runs (12 atoms): 361 to 1,109 s each on 16 vCPUs (AMD EPYC, Intel Xeon).", "PBEsol single point of a partly opened cut, in VASP (12 atoms): 263 s on 16 vCPUs (Intel Xeon).", "RPBE relaxation of the crystal, in VASP (2 atoms): 32 s on 16 vCPUs (AMD EPYC).", "RPBE single point of the closed cell, in VASP (12 atoms): 253 s on 16 vCPUs (AMD EPYC).", "RPBE single point of a slab, in VASP, 3 runs (12 atoms): 385 to 1,579 s each on 16 vCPUs (AMD EPYC, Intel Xeon).", "RPBE single point of a partly opened cut, in VASP (12 atoms): 281 s on 16 vCPUs (AMD EPYC).", "r²SCAN+rVV10 single point of the closed cell, in VASP (12 atoms): 528 s on 16 vCPUs (AMD EPYC).", "r²SCAN+rVV10 single point of a slab, in VASP, 2 runs (12 atoms): 1,689 to 2,582 s each on 16 vCPUs (AMD EPYC).", "r²SCAN+rVV10 single point of a partly opened cut, in VASP (12 atoms): 1,745 s on 16 vCPUs (AMD EPYC).", "a search of faces in a wider cell on the learned potential PET-MAD, 11 runs (24 to 48 atoms): 193 to 1,823 s each on 16 vCPUs (AMD EPYC, Intel Xeon).", "r²SCAN relaxation of a slab, in VASP, 4 runs (24 atoms): 1,245 to 2,652 s each on 32 vCPUs (AMD EPYC, Intel Xeon).", "r²SCAN trial of moments, in VASP (24 atoms): 2,326 s on 32 vCPUs (AMD EPYC).", "r²SCAN single point of a slab, in VASP, 2 runs (24 atoms): 3,285 to 3,961 s each on 32 vCPUs (AMD EPYC, Intel Xeon).", "PBEsol single point of a slab, in VASP, 2 runs (24 atoms): 489 to 720 s each on 32 vCPUs (AMD EPYC, Intel Xeon).", "RPBE single point of a slab, in VASP, 2 runs (24 atoms): 536 to 593 s each on 32 vCPUs (AMD EPYC, Intel Xeon).", "r²SCAN+rVV10 single point of a slab, in VASP, 2 runs (24 atoms): 2,364 to 3,064 s each on 32 vCPUs (AMD EPYC).", "r²SCAN phonons and stiffness of the unstrained crystal, in VASP (32 atoms): 17,707 s on 32 vCPUs (AMD EPYC)."]}